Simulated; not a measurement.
{"formula": "BaGeO3", "space_group": "P2_12_12_1", "property": "a calculation that gave no result", "of": {"calculation": "a search for hops in a learned potential", "settings": {"ion": "Ba", "by": "interstitial"}}, "method": {"name": "a search for hops in a learned potential, for the crystal as relaxed in r²SCAN", "program": "UPET 0.3.1, and the DFT code"}, "notes": ["The remaining notes are on the crystal's structure and ground state.", "A real form can lie above another if it is made at high pressure or temperature. DFT can also misrank two forms, as r²SCAN puts rutile above anatase, and hcp Co above bcc.", "The gap in r²SCAN is typically 20 to 30% too narrow, by our tests."], "structure": {"cell": {"a": 4.625, "b": 5.735, "c": 12.875}, "sites": [["Ba", "4a", 0.2237, 0.1828, 0.3606], ["Ge", "4a", 0.1742, 0.8074, 0.5762], ["O", "4a", 0.2099, 0.2865, 0.9492], ["O", "4a", 0.2368, 0.1026, 0.5884], ["O", "4a", 0.2443, 0.6156, 0.6757]], "relaxed_in": "r²SCAN", "starting_structure": "a calculated one from the Materials Project"}, "ground_state": {"method": "r²SCAN", "program": "dft", "energy_above_hull_meV_per_atom": 15, "magnetic_order": "none"}, "notes_on_the_results": {"notes": ["No barrier is given for interstitial Ba, since the search in the learned potential failed to reach the saddle of a hop that may decide the barrier, and a second search, in PET-OMat, gave no sound path either. So DFT had no sound path to calculate. The search ran in the learned potential PET-MAD, in a supercell of 80 atoms that repeats every 10.9 Å, with the crystal's lattice held. The interstitial and its saddles were then relaxed again in a cell of 320 atoms (17.2 Å), whose energies are given. The potential has no notion of charge. The interstitial can rest in several forms. Form A is at (0.22, 0.71, 0.27), with 5 O at 2.39 to 2.71 Å and 2 Ge at 3.11 to 3.26 Å. Form B, which is 0.01 eV higher, is at (0.26, 0.12, 0.75), with 6 O at 2.53 to 2.74 Å and 3 Ge at 3.11 to 3.63 Å. Energies are counted from the interstitial's lowest form. The interstitial's lowest hops are one from form A to form B, of 2.84 Å, with its saddle at 0.85 eV (0.69 in the smaller cell); one from form A to form A, of 3.56 Å, at 0.86 eV; one from form A to form B, in which 2 atoms move together, by 3.03 and 2.83 Å, at 0.94 eV; one from form A to form B, in which 2 atoms move together, by 3.07 and 2.63 Å, at 0.95 eV; one from form A to form A, in which 2 atoms move together, by 3.03 and 2.63 Å, at 0.95 eV. Of 40 candidate hops, 25 were followed to a saddle. As the potential relaxes them, without DFT, the hops that it followed to a saddle cross the crystal along b at 0.86 eV, which is at best an upper limit. That figure doesn't count as a value. Halfway along, and roughly relaxed by the potential in the smaller cell, one hop whose saddle wasn't reached lies at 0.18 eV. The search broke down there, so that is no result. Its band had its highest image at 8.02 eV when given up, which is no result either. The search was then repeated with PET-OMat as the potential. As the potential relaxes them, without DFT, the hops that it followed to a saddle cross the crystal along b at 0.73 eV, which is at best an upper limit. That figure doesn't count as a value. Halfway along, and roughly relaxed by the potential in the smaller cell, one hop whose saddle wasn't reached lies at 0.23 eV. The search broke down there, so that is no result. Its band had its highest image at 11.46 eV when given up, which is no result either. Every barrier, place, length and energy here, but the perfect crystal's, comes from structures that the learned potential relaxed and DFT didn't. Fixed settings of the search for hops, unless a run says otherwise: BFGS relaxes the defect's forms to 0.015 eV/Å or for 150 steps, whichever comes first. Each hop is first relaxed halfway along, in up to 5 of the roomiest ways past the atoms in between. Only hops that may bear on a barrier, and a few more, get a band, by one of those ways. Another way gets one only if its middle lies below that band's top, so a lower way can be missed. A band starts with 5 to 9 images between its ends, and has springs of 1 eV/Å² and the improved tangent. FIRE moves it to 0.3 eV/Å or for 25 steps, and then, with its top image climbing and looser limits for the others, to 0.04 eV/Å or for 80 steps. A band that passes a resting place is split there. A top image that hasn't settled is then moved on its own, by BFGS. A hop is given up if its ends relax to other places, if over 0.12 eV/Å is left on its top image, or if an atom jumps over 2.2 Å between images. In a larger cell BFGS relaxes each form and saddle to 0.01 eV/Å or for 110 steps, with a saddle kept from moving along its band. Any band still running 120 minutes into the search is stopped, and so is any relaxation at 180 minutes. Within one search, any second potential only recalculates the energies, with no atom moved, and its figures aren't given here.", "The remaining notes are on the crystal's structure and ground state.", "The crystal lies 15 meV per atom above another structure of this formula, one from OQMD in space group C2/c."]}, "run_times": {"this_calculation": ["The learned potential PET-MAD, relaxations and nudged elastic bands for an interstitial's hops, then single points of the smaller cell in PET-OMat (81 atoms, at least 25 paths, minima and saddles relaxed again with 321 atoms): 2.1 h on 16 vCPUs (AMD EPYC).", "The learned potential PET-OMat, relaxations and nudged elastic bands for an interstitial's hops, then single points of the smaller cell in PET-MAD (81 atoms, at least 26 paths, minima and saddles relaxed again with 321 atoms): 2.1 h on 16 vCPUs (AMD EPYC).", "Together these used 68 vCPU-hours."]}}